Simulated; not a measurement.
{"formula": "Ba4Hf3O10", "space_group": "I4/mmm", "property": "electronic permittivity and Born charges", "method": {"name": "HSE06 perturbation theory, with the ions held, on the structure from r²SCAN", "program": "dft", "known_error": "In our tests of HSE06 on 19 crystals without moments, the electronic permittivity was typically 2% from the measured one, and at worst 35% too low."}, "notes": ["The indices and the reflectance, at normal incidence, hold well below the gap and above the vibrations, and the polarisability is by Clausius and Mossotti's relation. A single permittivity is a mean over directions, and the single index and the reflectance follow from the mean electronic permittivity. The principal indices are listed lowest first, and the birefringence is their spread.", "Tensors have x along a and y in the plane of a and b, and a Born tensor is that of the atom at its site's listed position, with a row for each direction of the field. An element's sites are numbered in the structure's order.", "The structure's stability wasn't tested in HSE06.", "The values leave out spin–orbit coupling.", "The remaining notes are on the crystal's structure and ground state.", "The gap in r²SCAN is typically 20 to 30% too narrow, by our tests."], "structure": {"cell": {"a": 4.175, "c": 30.162}, "sites": [["Ba", "4e", 0, 0, 0.2963], ["Ba", "4e", 0, 0, 0.4313], ["Hf", "2a", 0, 0, 0], ["Hf", "4e", 0, 0, 0.1394], ["O", "4c", 0, 0.5, 0], ["O", "4e", 0, 0, 0.0693], ["O", "4e", 0, 0, 0.2082], ["O", "8g", 0, 0.5, 0.1386]], "relaxed_in": "r²SCAN", "starting_structure": "a calculated one from the Alexandria database"}, "values": {"electronic_permittivity": 3.99, "refractive_index": 2.0, "principal_refractive_indices": [1.996, 1.996, 2.001], "birefringence": 0.006, "reflectance_below_the_gap": 0.111, "electronic_polarisability_Å3_per_formula_unit": 31.3, "electronic_permittivity_tensor": [[3.98, 0, 0], [0, 3.98, 0], [0, 0, 4.0]], "born_charges_e": [{"site": "Ba1", "mean": 2.7, "tensor": [[2.55, 0, 0], [0, 2.55, 0], [0, 0, 2.99]]}, {"site": "Ba2", "mean": 2.72, "tensor": [[2.75, 0, 0], [0, 2.75, 0], [0, 0, 2.66]]}, {"site": "Hf1", "mean": 5.58, "tensor": [[5.63, 0, 0], [0, 5.63, 0], [0, 0, 5.48]]}, {"site": "Hf2", "mean": 5.47, "tensor": [[5.56, 0, 0], [0, 5.56, 0], [0, 0, 5.29]]}, {"site": "O1", "mean": -2.77, "tensor": [[-2.0, 0, 0], [0, -4.39, 0], [0, 0, -1.93]]}, {"site": "O2", "mean": -2.76, "tensor": [[-2.01, 0, 0], [0, -2.01, 0], [0, 0, -4.27]]}, {"site": "O3", "mean": -2.63, "tensor": [[-2.09, 0, 0], [0, -2.09, 0], [0, 0, -3.7]]}, {"site": "O4", "mean": -2.75, "tensor": [[-2.02, 0, 0], [0, -4.35, 0], [0, 0, -1.89]]}]}, "ground_state": {"method": "r²SCAN", "program": "dft", "energy_above_hull_meV_per_atom": 0, "magnetic_order": "none"}, "run_times": {"this_property": ["HSE06 single point (17 atoms, 25 k-points): 24 s on 16 vCPUs (AMD EPYC).", "HSE06 DFPT permittivity and Born charges with their ground state (17 atoms, 25 k-points): 3.6 min on 16 vCPUs (AMD EPYC).", "Together these used 64 vCPU-minutes."]}}